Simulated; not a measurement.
{"formula": "Ti4CrGe3", "space_group": "I4/mcm", "property": "electric field gradients and quadrupole couplings", "method": {"name": "r²SCAN", "program": "dft", "known_error": "In our tests on 74 crystals, none a known magnet or with a U, 83 quadrupole couplings lay typically 10% from the measured ones, but small ones can be far off, and in four salts with nearly degenerate d orbitals Fe's Mössbauer splittings were mostly 1.6 to 3 times too large."}, "notes": ["The gradients are for atoms at rest. Vzz is the tensor's principal value of largest size. A coupling is the size of eQVzz/h, for the isotope's tabulated quadrupole moment Q (Stone, IAEA, INDC(NDS)-0833, 2021). A site's number counts its element's sites in the structure's order.", "The remaining notes are on the crystal's structure and ground state.", "r²SCAN puts the magnetic metals Cr, Fe and Co too low in energy beside many of their compounds, so one that has been made can seem unstable, most of all where that element is among its competing phases.", "r²SCAN can give a metal moments that are too large, or that the real one lacks, and can choose the wrong order."], "caution": "Some of these results are doubtful; see the notes after them.", "structure": {"cell": {"a": 9.926, "c": 4.995}, "sites": [["Ti", "16k", 0.0803, 0.2208, 0], ["Cr", "4b", 0, 0.5, 0.25], ["Ge", "4a", 0, 0, 0.25], ["Ge", "8h", 0.1582, 0.6582, 0]], "relaxed_in": "r²SCAN", "starting_structure": "a calculated one from the Alexandria database"}, "values": {"sites": {"Ti": {"Vzz_1e21_V_per_m2": -0.96, "asymmetry": 0.22, "Vzz_axis": "at right angles to c (towards a neighbouring Ti)", "isotope": "49Ti", "quadrupole_coupling_size_MHz": 5.76, "highest_NQR_line_MHz": 1.23}, "Cr": {"Vzz_1e21_V_per_m2": -1.09, "asymmetry": 0.35, "isotope": "53Cr", "quadrupole_coupling_size_MHz": 3.97, "highest_NQR_line_MHz": 2.02}, "Ge1": {"Vzz_1e21_V_per_m2": 10.8, "asymmetry": 0.02, "isotope": "73Ge", "quadrupole_coupling_size_MHz": 51.0, "highest_NQR_line_MHz": 8.51}, "Ge2": {"Vzz_1e21_V_per_m2": 5.84, "asymmetry": 0.04, "isotope": "73Ge", "quadrupole_coupling_size_MHz": 27.7, "highest_NQR_line_MHz": 4.61}}}, "ground_state": {"method": "r²SCAN", "program": "dft", "energy_above_hull_meV_per_atom": 21, "magnetic_order": "antiferromagnetic"}, "notes_on_the_results": {"notes": ["At Cr, Ge1 and Ge2, a coarser mesh of k-points may change the gradient by up to a quarter, or by 0.04 × 10²¹ V/m² where it is small.", "The gradients are those of the magnetic state, whose order, uneven filling of the orbitals or slight distortion can give a site a gradient or an asymmetry that the structure's symmetry forbids. Where it makes a site's atoms differ, the largest is given. Vzz runs from −0.96 to −0.69 at Ti. An NQR line leaves out the hyperfine field of that order, which would split it."]}, "run_times": {"this_property": ["r²SCAN single point with electric field gradients, 2 runs (32 atoms, spin-polarised): 65 s (108 k-points) and 78 s (216 k-points) on 16 vCPUs (AMD EPYC)."]}}